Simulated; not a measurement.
{"formula": "Mo2Ni3Pt4", "space_group": "C2/m", "property": "orbital make-up of the electronic states", "method": {"name": "r²SCAN, with Löwdin's projections of the states", "program": "our DFT code", "known_error": "In our tests on 61 crystals, our DFT code and VASP agreed within 0.05 eV on a centre and 1 point on a share nine times in ten, but another choice of orbitals often changes a share by 10 to 60% of itself, and typically moves a centre by 0.1 eV, or by 0.3 for an early metal's d and 0.7 for a metal's p."}, "notes": ["Our DFT code projects the states on free atoms' orbitals, made orthogonal by Löwdin's method, and our own script averages over energy, so counts and shares are approximate.", "A shell's centre is the mean energy of the middle 80% of its filled states, over all its element's atoms, and its marks are the means around their 10% and 90% points. Its count includes its share of the bonds, so a formally empty shell has one too.", "Energies are from the Fermi level, and states are counted down to −12 eV, or −17 for Mo 4d. A shell may have gaps between its marks, so its centre is a mean and needn't be a level. Weight in a distant band can pull a mark far out, and the centre too.", "Densities of states are of both spins, and are converged to about 5%, except beside narrow peaks and in dips. Those at the Fermi level are averaged over about 0.1 eV, so beside a steep edge they take in its tail.", "The rest of the states lies in shells that aren't named, such as most elements' outer s, or in no orbital, as between the atoms. Most metals' empty p shells aren't projected on, so their neighbours' counts and shares take in part of that weight.", "These states are calculated without spin–orbit coupling, which would split Pt 5d."], "values": {"filled_shells": {"Mo 4d": {"electrons_per_atom": 5.2, "centre_eV": -3.39, "lower_mark_eV": -6.3, "upper_mark_eV": -0.7}, "Ni 3d": {"electrons_per_atom": 8.8, "centre_eV": -1.84, "lower_mark_eV": -4.0, "upper_mark_eV": -0.6}, "Pt 5d": {"electrons_per_atom": 8.9, "centre_eV": -4.25, "lower_mark_eV": -6.3, "upper_mark_eV": -1.4}}, "states_at_the_fermi_level_per_eV_per_atom": 0.57, "mean_states_per_eV_per_atom_in_ranges_from_the_fermi_level": {"−1.5 to 0 eV": 1.28, "−0.3 to 0 eV": 0.58, "0 to 0.3 eV": 0.51, "0 to 1.5 eV": 0.91}, "shares_at_the_fermi_level_percent": {"Mo 4d": 33, "Ni 3d": 33, "Pt 5d": 25, "the rest": 9}, "states_at_the_fermi_level_per_eV_per_atom_of_its_element": {"Mo 4d": 0.86, "Ni 3d": 0.57, "Pt 5d": 0.32}}, "structure": {"cell": {"a": 8.618, "b": 3.786, "c": 7.99, "beta": 109.41}, "sites": [["Mo", "4i", 0.3258, 0, 0.765], ["Ni", "2a", 0, 0, 0], ["Ni", "4i", 0.3272, 0, 0.445], ["Pt", "4i", 0.0103, 0, 0.3358], ["Pt", "4i", 0.3361, 0, 0.1102]], "relaxed_in": "r²SCAN", "starting_structure": "a calculated one from the Alexandria database"}, "ground_state": {"method": "r²SCAN", "program": "our DFT code", "energy_above_hull_meV_per_atom": 14, "magnetic_order": "none"}, "notes_on_the_results": {"notes": ["Within 1.5 eV of the Fermi level the density of states, per eV and atom and averaged over about 0.1 eV, is highest (1.82) at −1.40 eV. Within 1.5 eV of the Fermi level it is lowest (0.47) at +0.20 eV."]}, "run_times": {"this_property": ["Our DFT code, r²SCAN single point with density of states (9 atoms, 11×11×11 k-mesh, 20×20×20 k-mesh for the density of states): 2.0 min on 16 vCPUs (AMD EPYC)."]}}